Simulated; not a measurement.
{"formula": "MgZrMn4", "space_group": "F-43m", "property": "orbital make-up of the electronic states", "method": {"name": "r²SCAN, with Löwdin's projections of the states", "program": "our DFT code", "known_error": "In our tests on 61 crystals, our DFT code and VASP agreed within 0.05 eV on a centre and 1 point on a share nine times in ten, but another choice of orbitals often changes a share by 10 to 60% of itself, and typically moves a centre by 0.1 eV, or by 0.3 for an early metal's d and 0.7 for a metal's p."}, "notes": ["Our DFT code projects the states on free atoms' orbitals, made orthogonal by Löwdin's method, and our own script averages over energy, so counts and shares are approximate.", "A shell's centre is the mean energy of the middle 80% of its filled states, over all its element's atoms, and its marks are the means around their 10% and 90% points. Its count includes its share of the bonds, so a formally empty shell has one too.", "Energies are from the Fermi level, and states are counted down to −12 eV, or −17 for Zr 4d. A shell may have gaps between its marks, so its centre is a mean and needn't be a level. Weight in a distant band can pull a mark far out, and the centre too.", "Densities of states are of both spins, and are converged to about 5%, except beside narrow peaks and in dips. Those at the Fermi level are averaged over about 0.1 eV, so beside a steep edge they take in its tail.", "The rest of the states lies in shells that aren't named, such as most elements' outer s, or in no orbital, as between the atoms. Most metals' empty p shells aren't projected on, so their neighbours' counts and shares take in part of that weight.", "The remaining notes are on the crystal's structure and ground state.", "r²SCAN can give a metal moments that are too large, or that the real one lacks, and can choose the wrong order.", "r²SCAN's large moments on Mn made several metals' volumes over 5% too large in our tests."], "caution": "The crystal's structure or ground state is in some doubt; see the notes after the results.", "structure": {"cell": {"a": 7.346}, "sites": [["Mg", "4a", 0, 0, 0], ["Zr", "4c", 0.25, 0.25, 0.25], ["Mn", "16e", 0.6248, 0.6248, 0.6248]], "relaxed_in": "r²SCAN", "starting_structure": "a calculated one from the Alexandria database"}, "values": {"filled_shells": {"Zr 4d": {"electrons_per_atom": 3.5, "centre_eV": -1.72, "lower_mark_eV": -4.0, "upper_mark_eV": -0.3}, "Mn 3d": {"electrons_per_atom": 5.7, "centre_eV": -2.68, "lower_mark_eV": -4.1, "upper_mark_eV": -1.0}}, "states_at_the_fermi_level_per_eV_per_atom": 0.69, "mean_states_per_eV_per_atom_in_ranges_from_the_fermi_level": {"−1.5 to 0 eV": 0.79, "−0.3 to 0 eV": 0.6, "0 to 0.3 eV": 0.77, "0 to 1.5 eV": 0.95}, "shares_at_the_fermi_level_percent": {"Mn 3d": 52, "Zr 4d": 24, "the rest": 24}, "states_at_the_fermi_level_per_eV_per_atom_of_its_element": {"Zr 4d": 0.99, "Mn 3d": 0.54}}, "ground_state": {"method": "r²SCAN", "program": "our DFT code", "energy_above_hull_meV_per_atom": 71, "magnetic_order": "antiferromagnetic"}, "notes_on_the_results": {"notes": ["Within 1.5 eV of the Fermi level the density of states, per eV and atom and averaged over about 0.1 eV, is highest (1.30) at −0.80 eV. It stays above half of that from −0.97 to −0.48 eV. Within 1.5 eV of the Fermi level it is lowest (0.51) at −0.30 eV.", "The remaining notes are on the crystal's structure and ground state.", "In its magnetic order, a distortion strains the crystal by up to 0.5% and shifts atoms by up to 0.03 Å, which is averaged out in the structure that is given."]}, "run_times": {"this_property": ["Our DFT code, r²SCAN single point with density of states (12 atoms, 245 k-points, 1,521-point k-mesh for the density of states, spin-polarised): 31 s on 16 vCPUs (AMD EPYC)."]}}